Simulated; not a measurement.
{"formula": "Sr3ZnGe2", "space_group": "Pnma", "property": "band gap", "method": {"name": "HSE06, without phonons or spin–orbit coupling", "program": "dft", "known_error": "In our tests HSE06 closed several narrow gaps, of up to 0.3 eV, and an optical one of 0.75 eV. A zero can also be false where the real crystal has a lower symmetry."}, "structure": {"cell": {"a": 12.473, "b": 4.503, "c": 12.757}, "sites": [["Sr", "4c", 0.062, 0.25, 0.1202], ["Sr", "4c", 0.1988, 0.25, 0.8122], ["Sr", "4c", 0.3756, 0.25, 0.0596], ["Zn", "4c", 0.1306, 0.25, 0.3709], ["Ge", "4c", 0.304, 0.25, 0.485], ["Ge", "4c", 0.4648, 0.25, 0.8169]], "relaxed_in": "r²SCAN", "starting_structure": "a calculated one from the Alexandria database"}, "values": {"band_gap_eV": 0.0}, "ground_state": {"method": "r²SCAN", "program": "dft", "energy_above_hull_meV_per_atom": 47, "band_gap_eV": 0.0, "magnetic_order": "none"}, "run_times": {"this_property": ["HSE06 single point with band energies (24 atoms, 12 k-points, bands at 7 k-points): 44 s on 32 vCPUs (Intel Xeon)."]}}